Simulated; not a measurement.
{"formula": "Be2Ge2As3P", "space_group": "C2", "property": "point defect", "of": {"defect": "C on P's site"}, "method": {"name": "r²SCAN supercell at one k-point, searched from several starting structures in PBEsol, corrected for its size, and set against HSE06's band edges", "program": "VASP 6.6.1, with our DFT code for the band edges and the permittivity, and pydefect 0.10.1 for the correction", "known_error": "Twenty-four acceptors' levels were 0.26 eV from measured ones on average, and mostly too deep; formation energies were 0.5 eV off for Schottky and Frenkel pairs, nearly all in halides, and a like calculation of neutral oxygen vacancies was 0.8 eV off."}, "notes": ["Charges from +1 to −1 were calculated, in a supercell of 48 atoms whose images lie 10.0 Å apart. There, at one mean-value k-point, away from Γ, VASP relaxed nine defect structures with PBEsol, and then, with r²SCAN, the best at each charge that the defect held. A relaxation stops, often at its first step in the second functional, once it is predicted to gain under 4 meV more in the first or 8 meV in the second, and that gain is counted. One that runs out of steps may have up to 50 meV left. The size correction (after Kumagai and Oba) uses a static permittivity of 11.7 to 12.0 by axis.", "Only the nearest neighbours are listed, so longer bonds may be left out."], "caution": "Some of these results are doubtful; see the notes after them.", "values": {"host_band_gap_eV": 1.33, "stable_charges": [0, -1], "transition_levels": [{"charges": "0/-1", "above_valence_band_eV": 0.04, "below_conduction_band_eV": 1.29, "kind": "shallow acceptor"}], "formation_energy_with_fermi_level_at_valence_band_top_eV": {"0": 2.35, "-1": 2.38}, "formation_energy_with_fermi_level_in_mid_gap_eV": 1.72, "growth_for_these_energies": {"favours_the_defect": "most", "chemical_potentials_from_elements_at_0_K_eV": {"C": 0.0, "P": -0.47}, "in_equilibrium_with": ["elemental C", "elemental Ge", "solid BeGeAs₂ from the Materials Project", "solid Be₂C from the Materials Project"]}}, "structure": {"cell": {"a": 11.984, "b": 5.35, "c": 5.342, "beta": 116.46}, "sites": [["Be", "4c", 0.1216, 0, 0.8631], ["Ge", "4c", 0.1235, 0.4864, 0.379], ["As", "2a", 0, 0.7696, 0], ["As", "4c", 0.2501, 0.2428, 0.2199], ["P", "2b", 0, 0.2189, 0.5]], "relaxed_in": "r²SCAN", "starting_structure": "a calculated one from the Open Quantum Materials Database"}, "ground_state": {"method": "r²SCAN", "program": "our DFT code", "energy_above_hull_meV_per_atom": 3, "magnetic_order": "none"}, "notes_on_the_results": {"notes": ["Aligned by the mean electrostatic potential, HSE06's valence-band top lies 0.21 eV below r²SCAN's, and its conduction-band bottom 0.18 eV above r²SCAN's, whose gap is 0.94 eV with the supercell's settings. Unless it is said below, a deep level stays put while those edges move, so its depth changes by that edge's shift.", "The level (0/−1) is shallow: no deeper state of its hole was found by a search that began in PBEsol, and a hydrogen-like model with a calculated band mass of 0.36 free-electron masses binds it by roughly 0.035 eV.", "At a charge of −1, it has 2 Be at 1.83 Å and 2 Ge at 2.00 Å, where P had 2 Be at 2.18 Å and 2 Ge at 2.35 Å.", "These energies put the crystal 3 meV per atom above its competing phases of other formulas, which is within the functional's error, so it is taken as level with them, which narrows the chemical potentials' range or fixes them.", "With the Fermi level at the valence-band top, the formation energy is 6.66 eV at a charge of +1. By these runs that charge is never stable, and in a larger cell the defect may not keep it.", "The remaining notes are on the crystal's structure and ground state.", "At its size, the gap in r²SCAN is typically 20 to 40% too narrow, by our tests, and can be under half the real one."]}, "run_times": {"this_property": ["Our DFT code, r²SCAN single point (8 atoms, 60 k-points): 11 s on 4 vCPUs (AMD EPYC).", "Our DFT code, HSE06 single point with band energies (8 atoms, 5×5×5 k-mesh, bands at 3 k-points): 99 s on 16 vCPUs (AMD EPYC).", "Our DFT code, r²SCAN single point with band energies (8 atoms, 135 k-points, bands at 4 k-points): 16 s on 4 vCPUs (AMD EPYC).", "Our DFT code, r²SCAN DFPT Γ-point phonons, permittivity and Born charges with their ground state (8 atoms, 128 k-points, 432-point k-mesh for the density and further k-points of its own for the field's response): 1.8 min on 16 vCPUs (AMD EPYC).", "pydefect, finite-size charge corrections, 8 runs: 2 to 3 s each on 4 vCPUs, summing to 17 s.", "Its runs, timed or not, include those on the perfect crystal, and any on an element, but not those behind its hull of competing phases."]}}